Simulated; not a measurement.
{"formula": "RuRhCuSi", "space_group": "F-43m", "property": "band gap", "method": {"name": "HSE06, without phonons or spin–orbit coupling", "program": "dft", "known_error": "In our tests HSE06 closed several narrow gaps, of up to 0.3 eV, and an optical one of 0.75 eV. A zero can also be false where the real crystal has a lower symmetry."}, "values": {"band_gap_eV": 0.0}, "structure": {"cell": {"a": 5.838}, "sites": [["Ru", "4a", 0, 0, 0], ["Rh", "4b", 0.5, 0.5, 0.5], ["Cu", "4c", 0.25, 0.25, 0.25], ["Si", "4d", 0.75, 0.75, 0.75]], "relaxed_in": "r²SCAN", "starting_structure": "a calculated one from the Alexandria database"}, "ground_state": {"method": "r²SCAN", "program": "dft", "energy_above_hull_meV_per_atom": 77, "band_gap_eV": 0.0, "magnetic_order": "none"}, "run_times": {"this_property": ["HSE06 single point with band energies (4 atoms, 7×7×7 k-mesh, bands at 3 k-points): 10 s on 16 vCPUs (AMD EPYC)."]}}